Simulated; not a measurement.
{"film": "amorphous In–Ga oxide (In:Ga = 2:1)", "defect": "an oxygen vacancy", "method": "Plane-wave PAW DFT in VASP 6.6.1, with the potentials In_d, Ga_d_GW, Zn, O and H, at 450 eV, in a periodic amorphous cell of about 72 metal atoms, made self-consistent at the one k-point (¼, ¼, ¼). Each run begins with a rough one in PBEsol, which in a charged cell gives a BRMIX warning, as it starts from neutral atoms. Every run is a single point at a structure that r²SCAN relaxed in our DFT code, in a cell that a learned potential had quenched. A defect's structure is a minimum from a search about one site. It needn't be the lowest there, nor its charge the stable one. The cell has one defect for about 100 O, and a uniform background cancels any charge. Its O are matched to the perfect film's by the least movement, which also names any vacant site, and a distance from the defect is from the nearest of that site and its H. r²SCAN and LAK are meta-GGAs, and HSE06 is a screened hybrid. A hyperfine coupling, as ESR or ENDOR sees it, is between the cell's one unpaired electron and a nucleus, with the atoms at rest, scalar relativity and no spin–orbit coupling. It has an isotropic (Fermi contact) part and a dipolar one, and its principal values include both. The core's polarisation is included for O, and left out for the metals. The nuclear g-factors are 5.586 for ¹H, −0.758 for ¹⁷O, 1.231 for ¹¹⁵In, 1.344 for ⁶⁹Ga and 0.350 for ⁶⁷Zn, from PySCF's table. An atom's spin is that within its own sphere, so the atoms' spins add up to less than one, and H's small sphere holds only about 37% of a neutral H atom's. The spread is the share of the atoms over which the spin lies, by the participation ratio of their spins' sizes. The pattern's standard deviation is that in field of all the ESR lines together, resolved splittings included, from the couplings of all the cell's In, Ga and H, taken as those isotopes, over all directions, at a g of 2 and in a much greater field. It isn't one line's width, and where one nucleus gives most of it, ESR may see separate lines. In, Ga and Zn count as bonded to O within 2.65, 2.35 and 2.5 Å, and to H within 2.45, 2.2 and 2.25, and H to O within 1.3.", "film's_making": "The film is modelled by 8 cubic, periodic and stoichiometric cells of 180 atoms, with no surface and no hydrogen of their own. A learned potential cooled each from a melt, at 10 K/ps from 1,900 to 700 K, at no pressure. r²SCAN relaxed the cells to zero pressure, though a cube keeps a shear stress of about 1 GPa, and aged them: it put a vacancy (neutral, and +2) or a proton at each O, or a hydride beside each metal atom, relaxed, undid that and relaxed again, and kept any form that was over 0.04 eV lower with no O–O or metal–metal bond. A wider search can still find lower ones. A sputtered or ALD film isn't made so, and its structure may differ.", "known_errors": "Such a form is almost never the stable one, and many sites have none. Of about 2,100, 99% lay over the mean of the two neighbouring charges in HSE06, and a neutral H atom by 1.7 to 3.2 eV. In eight small radicals in r²SCAN, each element's largest principal values were on average within 3% of those of PySCF with all electrons. In another, whose spin lies in a p orbital of O, r²SCAN's isotropic part there was 50% too large, and HSE06's 4%. At a Zn with spin in its d shell, the core's term that is left out can exceed the isotropic coupling. In six defects' cells in r²SCAN, four k-points moved the largest isotropic coupling by at most 3%, though in three the gap closed, so a larger cell, which wasn't tried, might not hold the electron so. LAK's and HSE06's values are at r²SCAN's structure, and would differ at their own. No second code has repeated a film.", "lab_check": "Against the largest principal values at ten nuclei, of interstitial Zn in ZnSe, H in CaF₂, muonium in MgO and the radicals ZnH, GaO and InO, HSE06's median miss was 5%, with eight within 30%, which passes our bars of 15% and three quarters. r²SCAN's was 5%, and LAK's 6%. But the only Ga and In among them, in GaO and InO, were 46 and 68% too small in HSE06, 30 and 44% in r²SCAN, and 10 and 12% in LAK. We found no measured coupling of a vacancy, or in a film.", "series": "Hyperfine couplings: oxygen vacancies in amorphous In–Ga oxide (In:Ga = 2:1)", "cell": {"name": "cell 3, site 81", "atoms_with_no_defect": "In48 Ga24 O108", "side_Å": 13.19, "film's_density_g/cm³": 6.44}, "charge": "+1", "metals_about_the_vacant_site_in_the_perfect_film": "In2Ga2", "atoms_within_4_Å_of_the_defect_or_described_below,_by_their_numbers_in_this_cell,_xyz_in_Å": "the vacant site: 0.00 0.00 0.00; Ga 54: 0.75 -0.10 1.65; Ga 58: -1.89 0.03 0.09; O 131: 0.94 -1.98 0.63; In 19: 0.66 -2.07 -1.44; O 86: -1.96 0.25 -1.75; O 102: 0.58 1.70 2.11; O 119: 2.31 -0.63 -1.43; In 7: 2.31 1.43 -0.90; O 88: 0.62 1.92 -2.14; O 87: 2.60 0.02 1.40; O 178: -2.45 1.25 1.39; O 151: -0.08 -1.16 2.93; O 95: -3.01 -1.39 0.39; O 72: 0.22 -0.82 -3.24; Ga 64: -0.66 1.05 -3.21; Ga 69: -1.20 2.34 2.38; Ga 67: 0.28 -2.90 2.15; O 137: -1.15 -2.89 -2.01; In 3: 3.38 -1.66 0.34; O 129: -0.99 3.62 1.05; Ga 61: -4.19 1.60 1.76; In 6: -5.12 -1.36 0.14", "about_this_form": ["A wider search in r²SCAN has since found a lower form at this site and charge."], "electrons": "one more than O²⁻, OH⁻, H⁻ and H₂ need", "spin's_spread": {"r²SCAN": 0.041, "LAK": 0.042, "HSE06": 0.038}, "atom_with_the_most_spin_in_its_sphere": {"r²SCAN": "Ga 58", "LAK": "Ga 58", "HSE06": "Ga 58"}, "nuclei,_which_are_any_H_and_the_atoms_with_the_most_spin_or_contact_density": [{"nucleus": "⁶⁹Ga of atom 58", "neighbours": "O at 1.84, 1.85 and 1.87 Å; nearest metal Ga at 3.07 Å", "from_the_defect_Å": 1.89, "in_the_perfect_film": "O at 1.84, 1.86, 1.87 and 1.87 Å; nearest metal Ga at 3.11 Å", "moved_from_there_Å": 0.17, "spin_in_s,_p_and_d": {"r²SCAN": "0.084 0.099 0.010", "LAK": "0.084 0.097 0.009", "HSE06": "0.085 0.101 0.012"}, "isotropic_coupling_MHz": {"r²SCAN": 1606, "LAK": 1623, "HSE06": 1599}, "principal_values_MHz": {"r²SCAN": [1540, 1543, 1735], "LAK": [1553, 1555, 1760], "HSE06": [1532, 1535, 1731]}}, {"nucleus": "¹⁷O of atom 131", "neighbours_(and_how_many_O_each_metal_has)": "Ga at 1.90 Å (4 O), In at 2.09 Å (5 O), Ga at 2.15 Å (4 O), In at 2.48 Å (6 O)", "from_the_defect_Å": 2.28, "in_the_perfect_film": "Ga at 1.83 Å (4 O), In at 2.06 Å (6 O), In at 2.22 Å (6 O)", "moved_from_there_Å": 0.62, "spin_in_s,_p_and_d": {"r²SCAN": "0.006 0.057 0.000", "LAK": "0.006 0.062 0.000", "HSE06": "0.006 0.054 0.000"}, "isotropic_coupling_MHz": {"r²SCAN": -51.3, "LAK": -54.0, "HSE06": -52.3}, "principal_values_MHz": {"r²SCAN": [-39.9, -40.0, -74.1], "LAK": [-42.4, -43.0, -76.6], "HSE06": [-41.1, -41.3, -74.6]}}, {"nucleus": "⁶⁹Ga of atom 54", "neighbours": "O at 1.86, 1.86, 1.86 and 2.15 Å; nearest metal Ga at 2.88 Å", "from_the_defect_Å": 1.82, "in_the_perfect_film": "O at 1.84, 1.85, 1.85 and 1.89 Å; nearest metal Ga at 3.03 Å", "moved_from_there_Å": 0.19, "spin_in_s,_p_and_d": {"r²SCAN": "0.017 0.034 0.012", "LAK": "0.016 0.032 0.012", "HSE06": "0.018 0.036 0.013"}, "isotropic_coupling_MHz": {"r²SCAN": 316, "LAK": 299, "HSE06": 327}, "principal_values_MHz": {"r²SCAN": [287, 290, 370], "LAK": [269, 270, 359], "HSE06": [298, 299, 383]}}, {"nucleus": "¹⁷O of atom 102", "neighbours_(and_how_many_O_each_metal_has)": "Ga at 1.86 Å (4 O), Ga at 1.91 Å (5 O), In at 2.32 Å (6 O)", "from_the_defect_Å": 2.77, "in_the_perfect_film": "Ga at 1.85 Å (4 O), Ga at 1.91 Å (5 O), In at 2.15 Å (5 O)", "moved_from_there_Å": 0.18, "spin_in_s,_p_and_d": {"r²SCAN": "0.003 0.051 0.000", "LAK": "0.004 0.054 0.000", "HSE06": "0.004 0.048 0.000"}, "isotropic_coupling_MHz": {"r²SCAN": -29.1, "LAK": -31.3, "HSE06": -28.0}, "principal_values_MHz": {"r²SCAN": [-18.9, -19.1, -49.5], "LAK": [-21.0, -21.4, -51.4], "HSE06": [-18.2, -18.3, -47.5]}}, {"nucleus": "⁶⁹Ga of atom 61", "neighbours": "O at 1.82, 1.84, 1.84 and 1.88 Å; nearest metal In at 3.05 Å", "from_the_defect_Å": 4.82, "in_the_perfect_film": "O at 1.83, 1.83, 1.85 and 1.89 Å; nearest metal In at 3.09 Å", "moved_from_there_Å": 0.09, "spin_in_s,_p_and_d": {"r²SCAN": "0.004 0.005 0.001", "LAK": "0.004 0.005 0.001", "HSE06": "0.004 0.005 0.001"}, "isotropic_coupling_MHz": {"r²SCAN": 86.6, "LAK": 82.0, "HSE06": 79.1}, "principal_values_MHz": {"r²SCAN": [82.8, 83.2, 93.7], "LAK": [78.0, 78.4, 89.7], "HSE06": [75.3, 75.8, 86.1]}}, {"nucleus": "¹¹⁵In of atom 6", "neighbours": "O at 2.02, 2.07, 2.09, 2.13 and 2.21 Å; nearest metal In at 3.08 Å", "from_the_defect_Å": 5.3, "in_the_perfect_film": "O at 2.04, 2.07, 2.08, 2.15 and 2.18 Å; nearest metal In at 3.09 Å", "moved_from_there_Å": 0.03, "spin_in_s,_p_and_d": {"r²SCAN": "0.002 0.003 0.001", "LAK": "0.002 0.003 0.001", "HSE06": "0.002 0.003 0.001"}, "isotropic_coupling_MHz": {"r²SCAN": 60.6, "LAK": 55.0, "HSE06": 56.8}, "principal_values_MHz": {"r²SCAN": [57.0, 57.4, 67.4], "LAK": [51.1, 51.5, 62.4], "HSE06": [53.3, 53.6, 63.4]}}], "ESR_pattern's_standard_deviation_mT": {"whole": {"r²SCAN": 66.2, "LAK": 66.5, "HSE06": 65.9}, "without_the_nucleus_that_adds_most": {"r²SCAN": 15.9, "LAK": 14.5, "HSE06": 15.8}}, "run_times": ["r²SCAN single point with spin, and hyperfine couplings, in VASP (179 atoms): 1,367 s on 16 vCPUs (Intel Xeon).", "LAK single point with spin, and hyperfine couplings, in VASP (179 atoms): 2,980 s on 16 vCPUs (Intel Xeon).", "HSE06 single point with spin, and hyperfine couplings, in VASP (179 atoms): 2,638 s on 32 vCPUs (Intel Xeon)."]}